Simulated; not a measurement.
{"material": "amorphous Al₀.₇Si₀.₃O₁.₆₅ on 4H-SiC", "family": "amorphous insulators on GaN and silicon carbide", "design": {"channel": "4H-SiC", "host": "Al", "guest": "Si", "share": 0.3, "nitrogen": 0}, "what": "one periodic stack of amorphous Al₀.₇Si₀.₃O₁.₆₅ and 4H-SiC(0001), with two interfaces", "formula": "Al30C120H24O83Si133", "method": "Quenched from the melt with the learned potential PET-MAD, and partly relaxed in r²SCAN with the channel's inner planes held. The barriers use this stack's line-up, HSE06 edges for the channel, and dielectric-dependent PBE0 edges for the vibrating glass. The channel is two mirrored halves, whose backs are capped with hydrogen and face each other across a gap.", "check_against_measurements": {"summary": "Barriers for holes were compared with 18 photoemission values from three groups, mostly of simple oxides on GaN. A change of insulator within one group's values was 0.63 eV off, against 1.03 eV for predicting no change, but among the metal oxides alone it was hardly better than predicting no change. Barriers for electrons failed the same check (1.6 eV off, no better than no change), and oxynitrides, the interface's own dipole and the other properties are unchecked.", "properties": {"barrier for holes": {"bar": "missed, with an error in a change of 0.63 eV, where 0.5 was allowed and predicting no change gives 1.03", "least_change_taken_as_resolved": "0.65 eV"}}, "failed": {"barrier for electrons": "an error in a change of 1.63 eV, against a bar of 0.50 and 1.60 for predicting no change"}}, "caveats": ["The hybrid's gaps of these glasses can miss those of real films by about 2 eV either way. Silica's is 9.9 eV against a measured 8.9 (Afanas'ev and Stesmans, 2000), and MgO's barriers on GaN are 2.3 eV for holes and 0.1 for electrons, against a measured 1.2 and 2.8 (Supardan and colleagues, 2019)."], "caution": "Some of these results are doubtful; see the notes after them.", "against_photoemission": "This very pair wasn't compared. In the check's Al₂O₃ on 4H-SiC, the insulator's conduction edge over the channel's valence edge is 0.82 eV below one group's measured value, and the barrier for holes is 0.71 eV above one group's measured value. This design may miss by another amount.", "quench_ps": 13.8, "barriers_ev": {"electrons": 1.442, "holes": 3.284}, "r2scan_gap_at_one_k_point_ev": 3.109, "largest_force_left_ev_angstrom": 0.039, "structure_from_learned_potential": {"lattice_angstrom": [[9.228, 5.328, 0.0], [-9.228, 5.328, 0.0], [0.0, 0.0, 44.354]], "sites_fractional": [["Si", 0.9971, 0.5002, 0.6185], ["Si", 0.1694, 0.8336, 0.619], ["Si", 0.9974, 0.0029, 0.6197], ["Si", 0.1651, 0.3321, 0.6175], ["Si", 0.3306, 0.6636, 0.6176], ["Si", 0.3325, 0.1673, 0.6166], ["Si", 0.4961, 0.4994, 0.6161], ["Si", 0.6677, 0.8315, 0.6192], ["Si", 0.4975, 0.9987, 0.6186], ["Si", 0.6618, 0.331, 0.6168], ["Si", 0.8264, 0.6625, 0.6184], ["Si", 0.8278, 0.164, 0.6164], ["C", 0.1644, 0.666, 0.604], ["C", 0.3319, 0.9987, 0.6039], ["C", 0.1636, 0.1647, 0.6036], ["C", 0.3305, 0.4985, 0.6029], ["C", 0.5, 0.8323, 0.605], ["C", 0.4988, 0.3346, 0.6025], ["C", 0.6644, 0.6662, 0.6036], ["C", 0.8308, 0.9984, 0.6037], ["C", 0.6629, 0.1655, 0.6029], ["C", 0.8303, 0.499, 0.6039], ["C", 0.9981, 0.8324, 0.6065], ["C", 0.9969, 0.3329, 0.6044], ["Si", 0.1662, 0.6667, 0.5614], ["Si", 0.333, 0.9993, 0.5612], ["Si", 0.1656, 0.166, 0.5612], ["Si", 0.3328, 0.4997, 0.5607], ["Si", 0.5005, 0.8334, 0.5618], ["Si", 0.5, 0.3336, 0.5605], ["Si", 0.6665, 0.6669, 0.561], ["Si", 0.8328, 0.9995, 0.5612], ["Si", 0.6658, 0.1663, 0.5608], ["Si", 0.8328, 0.4999, 0.5612], ["Si", 0.9999, 0.8334, 0.5621], ["Si", 0.9995, 0.3334, 0.5613], ["C", 0.1667, 0.5, 0.547], ["C", 0.3333, 0.8333, 0.547], ["C", 0.1667, 1.0, 0.547], ["C", 0.3333, 0.3333, 0.547], ["C", 0.5, 0.6667, 0.547], ["C", 0.5, 0.1667, 0.547], ["C", 0.6667, 0.5, 0.547], ["C", 0.8333, 0.8333, 0.547], ["C", 0.6667, 1.0, 0.547], ["C", 0.8333, 0.3333, 0.547], ["C", 0.0, 0.6667, 0.547], ["C", 0.0, 0.1667, 0.547], ["Si", 0.1667, 0.5, 0.5043], ["Si", 0.3333, 0.8333, 0.5043], ["Si", 0.1667, 1.0, 0.5043], ["Si", 0.3333, 0.3333, 0.5043], ["Si", 0.5, 0.6667, 0.5043], ["Si", 0.5, 0.1667, 0.5043], ["Si", 0.6667, 0.5, 0.5043], ["Si", 0.8333, 0.8333, 0.5043], ["Si", 0.6667, 1.0, 0.5043], ["Si", 0.8333, 0.3333, 0.5043], ["Si", 0.0, 0.6667, 0.5043], ["Si", 0.0, 0.1667, 0.5043], ["C", 0.1667, 0.6667, 0.4901], ["C", 0.3333, 0.0, 0.4901], ["C", 0.1667, 0.1667, 0.4901], ["C", 0.3333, 0.5, 0.4901], ["C", 0.5, 0.8333, 0.4901], ["C", 0.5, 0.3333, 0.4901], ["C", 0.6667, 0.6667, 0.4901], ["C", 0.8333, 0.0, 0.4901], ["C", 0.6667, 0.1667, 0.4901], ["C", 0.8333, 0.5, 0.4901], ["C", 0.0, 0.8333, 0.4901], ["C", 0.0, 0.3333, 0.4901], ["Si", 0.1667, 0.6667, 0.4475], ["Si", 0.3333, 0.0, 0.4475], ["Si", 0.1667, 0.1667, 0.4475], ["Si", 0.3333, 0.5, 0.4475], ["Si", 0.5, 0.8333, 0.4475], ["Si", 0.5, 0.3333, 0.4475], ["Si", 0.6667, 0.6667, 0.4475], ["Si", 0.8333, 0.0, 0.4475], ["Si", 0.6667, 0.1667, 0.4475], ["Si", 0.8333, 0.5, 0.4475], ["Si", 0.0, 0.8333, 0.4475], ["Si", 0.0, 0.3333, 0.4475], ["C", 1.0, 0.5, 0.4335], ["C", 0.1667, 0.8333, 0.4335], ["C", 0.0, 0.0, 0.4335], ["C", 0.1667, 0.3333, 0.4335], ["C", 0.3333, 0.6667, 0.4335], ["C", 0.3333, 0.1667, 0.4335], ["C", 0.5, 0.5, 0.4335], ["C", 0.6667, 0.8333, 0.4335], ["C", 0.5, 1.0, 0.4335], ["C", 0.6667, 0.3333, 0.4335], ["C", 0.8333, 0.6667, 0.4335], ["C", 0.8333, 0.1667, 0.4335], ["Si", 1.0, 0.5, 0.3908], ["Si", 0.1667, 0.8333, 0.3908], ["Si", 0.0, 0.0, 0.3908], ["Si", 0.1667, 0.3333, 0.3908], ["Si", 0.3333, 0.6667, 0.3908], ["Si", 0.3333, 0.1667, 0.3908], ["Si", 0.5, 0.5, 0.3908], ["Si", 0.6667, 0.8333, 0.3908], ["Si", 0.5, 1.0, 0.3908], ["Si", 0.6667, 0.3333, 0.3908], ["Si", 0.8333, 0.6667, 0.3908], ["Si", 0.8333, 0.1667, 0.3908], ["C", 0.1667, 0.6667, 0.3766], ["C", 0.3333, 0.0, 0.3766], ["C", 0.1667, 0.1667, 0.3766], ["C", 0.3333, 0.5, 0.3766], ["C", 0.5, 0.8333, 0.3766], ["C", 0.5, 0.3333, 0.3766], ["C", 0.6667, 0.6667, 0.3766], ["C", 0.8333, 0.0, 0.3766], ["C", 0.6667, 0.1667, 0.3766], ["C", 0.8333, 0.5, 0.3766], ["C", 0.0, 0.8333, 0.3766], ["C", 0.0, 0.3333, 0.3766], ["H", 0.1667, 0.6667, 0.3524], ["H", 0.3333, 0.0, 0.3524], ["H", 0.1667, 0.1667, 0.3524], ["H", 0.3333, 0.5, 0.3524], ["H", 0.5, 0.8333, 0.3524], ["H", 0.5, 0.3333, 0.3524], ["H", 0.6667, 0.6667, 0.3524], ["H", 0.8333, 0.0, 0.3524], ["H", 0.6667, 0.1667, 0.3524], ["H", 0.8333, 0.5, 0.3524], ["H", 0.0, 0.8333, 0.3524], ["H", 0.0, 0.3333, 0.3524], ["Si", 0.9991, 0.507, 0.0018], ["Si", 0.1742, 0.8434, 0.9971], ["Si", 1.0, 0.0061, 0.0006], ["Si", 0.1636, 0.3367, 0.0022], ["Si", 0.3339, 0.6668, 0.9982], ["Si", 0.3347, 0.1724, 0.0011], ["Si", 0.5012, 0.5058, 0.9986], ["Si", 0.6735, 0.8397, 0.9998], ["Si", 0.499, 0.0028, 0.9983], ["Si", 0.6682, 0.3379, 0.001], ["Si", 0.8321, 0.6672, 0.0004], ["Si", 0.8372, 0.178, 0.0005], ["C", 0.1706, 0.6744, 0.0125], ["C", 0.3353, 0.0046, 0.0139], ["C", 0.1663, 0.1697, 0.0152], ["C", 0.3338, 0.5024, 0.014], ["C", 0.5014, 0.8359, 0.0123], ["C", 0.5014, 0.339, 0.0137], ["C", 0.6678, 0.6703, 0.0142], ["C", 0.8359, 0.0076, 0.0144], ["C", 0.6648, 0.1681, 0.0135], ["C", 0.833, 0.5035, 0.0162], ["C", 0.0027, 0.8374, 0.0119], ["C", 0.0018, 0.3419, 0.0158], ["Si", 0.1679, 0.6686, 0.0561], ["Si", 0.3335, 0.0003, 0.0565], ["Si", 0.1664, 0.1669, 0.0573], ["Si", 0.3338, 0.5008, 0.0566], ["Si", 0.5001, 0.8337, 0.0559], ["Si", 0.5003, 0.3347, 0.0566], ["Si", 0.6665, 0.6668, 0.0566], ["Si", 0.8337, 0.0013, 0.0569], ["Si", 0.6658, 0.1663, 0.0565], ["Si", 0.833, 0.5004, 0.0576], ["Si", 0.001, 0.834, 0.056], ["Si", 0.0002, 0.3348, 0.0575], ["C", 0.1667, 0.5, 0.0708], ["C", 0.3333, 0.8333, 0.0708], ["C", 0.1667, 1.0, 0.0708], ["C", 0.3333, 0.3333, 0.0708], ["C", 0.5, 0.6667, 0.0708], ["C", 0.5, 0.1667, 0.0708], ["C", 0.6667, 0.5, 0.0708], ["C", 0.8333, 0.8333, 0.0708], ["C", 0.6667, 1.0, 0.0708], ["C", 0.8333, 0.3333, 0.0708], ["C", 0.0, 0.6667, 0.0708], ["C", 0.0, 0.1667, 0.0708], ["Si", 0.1667, 0.5, 0.1135], ["Si", 0.3333, 0.8333, 0.1135], ["Si", 0.1667, 1.0, 0.1135], ["Si", 0.3333, 0.3333, 0.1135], ["Si", 0.5, 0.6667, 0.1135], ["Si", 0.5, 0.1667, 0.1135], ["Si", 0.6667, 0.5, 0.1135], ["Si", 0.8333, 0.8333, 0.1135], ["Si", 0.6667, 1.0, 0.1135], ["Si", 0.8333, 0.3333, 0.1135], ["Si", 0.0, 0.6667, 0.1135], ["Si", 0.0, 0.1667, 0.1135], ["C", 0.1667, 0.6667, 0.1278], ["C", 0.3333, 0.0, 0.1278], ["C", 0.1667, 0.1667, 0.1278], ["C", 0.3333, 0.5, 0.1278], ["C", 0.5, 0.8333, 0.1278], ["C", 0.5, 0.3333, 0.1278], ["C", 0.6667, 0.6667, 0.1278], ["C", 0.8333, 0.0, 0.1278], ["C", 0.6667, 0.1667, 0.1278], ["C", 0.8333, 0.5, 0.1278], ["C", 0.0, 0.8333, 0.1278], ["C", 0.0, 0.3333, 0.1278], ["Si", 0.1667, 0.6667, 0.1703], ["Si", 0.3333, 0.0, 0.1703], ["Si", 0.1667, 0.1667, 0.1703], ["Si", 0.3333, 0.5, 0.1703], ["Si", 0.5, 0.8333, 0.1703], ["Si", 0.5, 0.3333, 0.1703], ["Si", 0.6667, 0.6667, 0.1703], ["Si", 0.8333, 0.0, 0.1703], ["Si", 0.6667, 0.1667, 0.1703], ["Si", 0.8333, 0.5, 0.1703], ["Si", 0.0, 0.8333, 0.1703], ["Si", 0.0, 0.3333, 0.1703], ["C", 1.0, 0.5, 0.1844], ["C", 0.1667, 0.8333, 0.1844], ["C", 0.0, 0.0, 0.1844], ["C", 0.1667, 0.3333, 0.1844], ["C", 0.3333, 0.6667, 0.1844], ["C", 0.3333, 0.1667, 0.1844], ["C", 0.5, 0.5, 0.1844], ["C", 0.6667, 0.8333, 0.1844], ["C", 0.5, 1.0, 0.1844], ["C", 0.6667, 0.3333, 0.1844], ["C", 0.8333, 0.6667, 0.1844], ["C", 0.8333, 0.1667, 0.1844], ["Si", 1.0, 0.5, 0.2271], ["Si", 0.1667, 0.8333, 0.2271], ["Si", 0.0, 0.0, 0.2271], ["Si", 0.1667, 0.3333, 0.2271], ["Si", 0.3333, 0.6667, 0.2271], ["Si", 0.3333, 0.1667, 0.2271], ["Si", 0.5, 0.5, 0.2271], ["Si", 0.6667, 0.8333, 0.2271], ["Si", 0.5, 1.0, 0.2271], ["Si", 0.6667, 0.3333, 0.2271], ["Si", 0.8333, 0.6667, 0.2271], ["Si", 0.8333, 0.1667, 0.2271], ["C", 0.1667, 0.6667, 0.2413], ["C", 0.3333, 0.0, 0.2413], ["C", 0.1667, 0.1667, 0.2413], ["C", 0.3333, 0.5, 0.2413], ["C", 0.5, 0.8333, 0.2413], ["C", 0.5, 0.3333, 0.2413], ["C", 0.6667, 0.6667, 0.2413], ["C", 0.8333, 0.0, 0.2413], ["C", 0.6667, 0.1667, 0.2413], ["C", 0.8333, 0.5, 0.2413], ["C", 0.0, 0.8333, 0.2413], ["C", 0.0, 0.3333, 0.2413], ["H", 0.1667, 0.6667, 0.2654], ["H", 0.3333, 0.0, 0.2654], ["H", 0.1667, 0.1667, 0.2654], ["H", 0.3333, 0.5, 0.2654], ["H", 0.5, 0.8333, 0.2654], ["H", 0.5, 0.3333, 0.2654], ["H", 0.6667, 0.6667, 0.2654], ["H", 0.8333, 0.0, 0.2654], ["H", 0.6667, 0.1667, 0.2654], ["H", 0.8333, 0.5, 0.2654], ["H", 0.0, 0.8333, 0.2654], ["H", 0.0, 0.3333, 0.2654], ["O", 0.6125, 0.9267, 0.8097], ["Si", 0.814, 0.8242, 0.7761], ["O", 0.2326, 0.9861, 0.7083], ["O", 0.0864, 0.6108, 0.882], ["O", 0.5705, 0.2567, 0.8667], ["Al", 0.2003, 0.5992, 0.911], ["O", 0.8859, 0.8517, 0.9105], ["Al", 0.9191, 0.9212, 0.8753], ["O", 0.6856, 0.6519, 0.7762], ["O", 0.3004, 0.0739, 0.8564], ["Al", 0.328, 0.6335, 0.6909], ["O", 0.1389, 0.232, 0.9149], ["O", 0.9806, 0.5151, 0.9651], ["O", 0.7224, 0.2456, 0.7069], ["Al", 0.7506, 0.4533, 0.7825], ["Al", 0.0497, 0.7675, 0.7842], ["Al", 0.6424, 0.8252, 0.7253], ["O", 0.1455, 0.3151, 0.9651], ["O", 0.1821, 0.5744, 0.7589], ["Al", 0.4707, 0.7581, 0.8276], ["O", 0.581, 0.0159, 0.894], ["O", 0.4732, 0.0456, 0.7867], ["Si", 0.6541, 0.3612, 0.7178], ["Si", 0.5703, 0.5555, 0.8035], ["O", 0.075, 0.3948, 0.8073], ["O", 0.1691, 0.3374, 0.6536], ["Al", 0.8149, 0.1644, 0.7267], ["Si", 0.1218, 0.4183, 0.7425], ["Al", 0.7647, 0.0983, 0.887], ["O", 0.6916, 0.8266, 0.6566], ["Si", 0.1917, 0.8358, 0.6925], ["O", 0.3211, 0.1721, 0.9645], ["Si", 0.8302, 0.5012, 0.9509], ["O", 0.4995, 0.6755, 0.7044], ["Al", 0.3015, 0.0075, 0.7795], ["O", 0.3253, 0.6561, 0.6536], ["O", 0.155, 0.9394, 0.8037], ["O", 0.652, 0.3169, 0.6543], ["O", 0.7531, 0.9075, 0.7573], ["O", 0.8046, 0.6408, 0.6561], ["O", 0.0227, 0.731, 0.7016], ["O", 0.3068, 0.1518, 0.7567], ["O", 0.9607, 0.1661, 0.7034], ["O", 0.8035, 0.1458, 0.6539], ["O", 0.3286, 0.8059, 0.9151], ["O", 0.8558, 0.5096, 0.8601], ["Si", 0.3207, 0.1495, 0.7195], ["Si", 0.4848, 0.8443, 0.8946], ["Al", 0.9889, 0.2628, 0.9368], ["O", 0.6358, 0.3584, 0.7536], ["O", 0.784, 0.3403, 0.8071], ["O", 0.955, 0.836, 0.7588], ["Si", 0.3461, 0.9484, 0.9373], ["O", 0.5852, 0.4587, 0.7001], ["Al", 0.8363, 0.0145, 0.6756], ["O", 0.3166, 0.5174, 0.9103], ["O", 0.0054, 0.0233, 0.9624], ["O", 0.3828, 0.3134, 0.8904], ["O", 0.0095, 0.839, 0.8558], ["O", 0.7062, 0.9906, 0.705], ["O", 0.0668, 0.6631, 0.8156], ["O", 0.6879, 0.3592, 0.9645], ["Al", 0.6393, 0.6405, 0.6814], ["Al", 0.4597, 0.6263, 0.9391], ["O", 0.1787, 0.3147, 0.7531], ["O", 0.7323, 0.1276, 0.7654], ["Al", 0.0146, 0.6797, 0.8531], ["O", 0.0387, 0.0877, 0.8568], ["O", 0.3401, 0.7133, 0.8005], ["O", 0.2002, 0.8663, 0.9593], ["O", 0.8552, 0.207, 0.9651], ["Al", 0.1768, 0.1752, 0.9489], ["O", 0.4812, 0.9992, 0.961], ["Si", 0.2585, 0.3579, 0.892], ["O", 0.9878, 0.5083, 0.6553], ["Si", 0.5826, 0.9904, 0.7776], ["O", 0.6959, 0.8442, 0.9637], ["O", 0.9087, 0.5987, 0.7668], ["O", 0.2826, 0.2609, 0.7021], ["Si", 0.921, 0.448, 0.89], ["O", 0.8447, 0.2819, 0.8759], ["O", 0.6559, 0.4715, 0.8157], ["Al", 0.8811, 0.6851, 0.7307], ["O", 0.9841, 0.0162, 0.6562], ["O", 0.5036, 0.8631, 0.751], ["O", 0.7664, 0.9544, 0.8643], ["O", 0.368, 0.0725, 0.913], ["O", 0.8967, 0.1543, 0.8166], ["O", 0.8295, 0.6455, 0.9635], ["Al", 0.1444, 0.0272, 0.8365], ["O", 0.1793, 0.4607, 0.7071], ["Al", 0.8888, 0.2724, 0.7902], ["Al", 0.2767, 0.2828, 0.7793], ["O", 0.4996, 0.4998, 0.6537], ["O", 0.5552, 0.7665, 0.9135], ["O", 0.7613, 0.7436, 0.7123], ["O", 0.8317, 0.4845, 0.9154], ["O", 0.212, 0.8366, 0.761], ["O", 0.5004, 0.5192, 0.962], ["O", 0.035, 0.4239, 0.9159], ["O", 0.857, 0.8763, 0.81], ["Al", 0.9051, 0.5779, 0.6772], ["O", 0.3456, 0.1831, 0.6525], ["O", 0.19, 0.3771, 0.8616], ["O", 0.4139, 0.771, 0.8629], ["O", 0.8204, 0.5074, 0.7119], ["O", 0.425, 0.4447, 0.7873], ["O", 0.8627, 0.0934, 0.918], ["Al", 0.8359, 0.9319, 0.9372], ["O", 0.5073, 0.0112, 0.6553], ["O", 0.5557, 0.6557, 0.828], ["O", 0.4841, 0.2097, 0.7069], ["O", 0.187, 0.8358, 0.6563], ["O", 0.9481, 0.3297, 0.7495], ["O", 0.284, 0.7619, 0.7083], ["Al", 0.6548, 0.1622, 0.6711], ["Al", 0.3128, 0.7581, 0.7508], ["Al", 0.7051, 0.3664, 0.842], ["O", 0.3339, 0.6546, 0.9613], ["Al", 0.1622, 0.5782, 0.8015], ["O", 0.1884, 0.195, 0.8117], ["Al", 0.7863, 0.9762, 0.8256], ["Al", 0.4542, 0.3311, 0.6748], ["Si", 0.4102, 0.1768, 0.8814], ["Al", 0.0816, 0.2518, 0.8333], ["Al", 0.1345, 0.282, 0.6899]]}, "structure_after_r2scan": {"lattice_angstrom": [[9.228, 5.328, 0.0], [-9.228, 5.328, 0.0], [0.0, 0.0, 44.354]], "sites_fractional": [["Si", 0.998, 0.4981, 0.6184], ["Si", 0.1703, 0.8313, 0.6191], ["Si", 0.9988, 0.0014, 0.6195], ["Si", 0.1664, 0.3304, 0.6175], ["Si", 0.3318, 0.6616, 0.6178], ["Si", 0.3322, 0.1647, 0.6165], ["Si", 0.4974, 0.4975, 0.6162], ["Si", 0.6689, 0.8296, 0.6192], ["Si", 0.4979, 0.9964, 0.6187], ["Si", 0.6618, 0.329, 0.6165], ["Si", 0.8276, 0.6607, 0.6185], ["Si", 0.8291, 0.1621, 0.6164], ["C", 0.1655, 0.6642, 0.6041], ["C", 0.3322, 0.9966, 0.6039], ["C", 0.1645, 0.1631, 0.6034], ["C", 0.3318, 0.497, 0.603], ["C", 0.5008, 0.8305, 0.6051], ["C", 0.4989, 0.3323, 0.6024], ["C", 0.6654, 0.6643, 0.6037], ["C", 0.8318, 0.997, 0.6036], ["C", 0.664, 0.164, 0.6031], ["C", 0.8306, 0.4969, 0.6039], ["C", 0.9992, 0.8307, 0.6067], ["C", 0.9978, 0.331, 0.6045], ["Si", 0.1664, 0.6664, 0.5614], ["Si", 0.333, 0.9989, 0.5613], ["Si", 0.1658, 0.1657, 0.5612], ["Si", 0.333, 0.4994, 0.5609], ["Si", 0.5006, 0.8331, 0.5618], ["Si", 0.4999, 0.3333, 0.5605], ["Si", 0.6665, 0.6665, 0.5611], ["Si", 0.8329, 0.9992, 0.5612], ["Si", 0.6659, 0.166, 0.5608], ["Si", 0.8328, 0.4995, 0.5612], ["Si", 0.0001, 0.833, 0.5622], ["Si", 0.9996, 0.3331, 0.5614], ["C", 0.1667, 0.5, 0.547], ["C", 0.3333, 0.8333, 0.547], ["C", 0.1667, 1.0, 0.547], ["C", 0.3333, 0.3333, 0.547], ["C", 0.5, 0.6667, 0.547], ["C", 0.5, 0.1667, 0.547], ["C", 0.6667, 0.5, 0.547], ["C", 0.8333, 0.8333, 0.547], ["C", 0.6667, 1.0, 0.547], ["C", 0.8333, 0.3333, 0.547], ["C", 0.0, 0.6667, 0.547], ["C", 0.0, 0.1667, 0.547], ["Si", 0.1667, 0.5, 0.5043], ["Si", 0.3333, 0.8333, 0.5043], ["Si", 0.1667, 1.0, 0.5043], ["Si", 0.3333, 0.3333, 0.5043], ["Si", 0.5, 0.6667, 0.5043], ["Si", 0.5, 0.1667, 0.5043], ["Si", 0.6667, 0.5, 0.5043], ["Si", 0.8333, 0.8333, 0.5043], ["Si", 0.6667, 1.0, 0.5043], ["Si", 0.8333, 0.3333, 0.5043], ["Si", 0.0, 0.6667, 0.5043], ["Si", 0.0, 0.1667, 0.5043], ["C", 0.1667, 0.6667, 0.4901], ["C", 0.3333, 0.0, 0.4901], ["C", 0.1667, 0.1667, 0.4901], ["C", 0.3333, 0.5, 0.4901], ["C", 0.5, 0.8333, 0.4901], ["C", 0.5, 0.3333, 0.4901], ["C", 0.6667, 0.6667, 0.4901], ["C", 0.8333, 0.0, 0.4901], ["C", 0.6667, 0.1667, 0.4901], ["C", 0.8333, 0.5, 0.4901], ["C", 0.0, 0.8333, 0.4901], ["C", 0.0, 0.3333, 0.4901], ["Si", 0.1667, 0.6667, 0.4475], ["Si", 0.3333, 0.0, 0.4475], ["Si", 0.1667, 0.1667, 0.4475], ["Si", 0.3333, 0.5, 0.4475], ["Si", 0.5, 0.8333, 0.4475], ["Si", 0.5, 0.3333, 0.4475], ["Si", 0.6667, 0.6667, 0.4475], ["Si", 0.8333, 0.0, 0.4475], ["Si", 0.6667, 0.1667, 0.4475], ["Si", 0.8333, 0.5, 0.4475], ["Si", 0.0, 0.8333, 0.4475], ["Si", 0.0, 0.3333, 0.4475], ["C", 1.0, 0.5, 0.4335], ["C", 0.1667, 0.8333, 0.4335], ["C", 0.0, 0.0, 0.4335], ["C", 0.1667, 0.3333, 0.4335], ["C", 0.3333, 0.6667, 0.4335], ["C", 0.3333, 0.1667, 0.4335], ["C", 0.5, 0.5, 0.4335], ["C", 0.6667, 0.8333, 0.4335], ["C", 0.5, 1.0, 0.4335], ["C", 0.6667, 0.3333, 0.4335], ["C", 0.8333, 0.6667, 0.4335], ["C", 0.8333, 0.1667, 0.4335], ["Si", 1.0, 0.5, 0.3908], ["Si", 0.1667, 0.8333, 0.3908], ["Si", 0.0, 0.0, 0.3908], ["Si", 0.1667, 0.3333, 0.3908], ["Si", 0.3333, 0.6667, 0.3908], ["Si", 0.3333, 0.1667, 0.3908], ["Si", 0.5, 0.5, 0.3908], ["Si", 0.6667, 0.8333, 0.3908], ["Si", 0.5, 1.0, 0.3908], ["Si", 0.6667, 0.3333, 0.3908], ["Si", 0.8333, 0.6667, 0.3908], ["Si", 0.8333, 0.1667, 0.3908], ["C", 0.1667, 0.6667, 0.3766], ["C", 0.3333, 0.0, 0.3766], ["C", 0.1667, 0.1667, 0.3766], ["C", 0.3333, 0.5, 0.3766], ["C", 0.5, 0.8333, 0.3766], ["C", 0.5, 0.3333, 0.3766], ["C", 0.6667, 0.6667, 0.3766], ["C", 0.8333, 0.0, 0.3766], ["C", 0.6667, 0.1667, 0.3766], ["C", 0.8333, 0.5, 0.3766], ["C", 0.0, 0.8333, 0.3766], ["C", 0.0, 0.3333, 0.3766], ["H", 0.1667, 0.6667, 0.3524], ["H", 0.3333, 0.0, 0.3524], ["H", 0.1667, 0.1667, 0.3524], ["H", 0.3333, 0.5, 0.3524], ["H", 0.5, 0.8333, 0.3524], ["H", 0.5, 0.3333, 0.3524], ["H", 0.6667, 0.6667, 0.3524], ["H", 0.8333, 0.0, 0.3524], ["H", 0.6667, 0.1667, 0.3524], ["H", 0.8333, 0.5, 0.3524], ["H", 0.0, 0.8333, 0.3524], ["H", 0.0, 0.3333, 0.3524], ["Si", 0.9986, 0.5047, 0.0017], ["Si", 0.1741, 0.8411, 0.9972], ["Si", 0.9993, 0.003, 0.0008], ["Si", 0.1627, 0.3333, 0.0021], ["Si", 0.3307, 0.6627, 0.9976], ["Si", 0.3351, 0.1702, 0.0012], ["Si", 0.501, 0.5037, 0.9989], ["Si", 0.6732, 0.8371, 0.9996], ["Si", 0.4991, 0.001, 0.9984], ["Si", 0.6677, 0.3359, 0.001], ["Si", 0.8318, 0.6649, 0.0003], ["Si", 0.8359, 0.1749, 0.0005], ["C", 0.1698, 0.6721, 0.0124], ["C", 0.3354, 0.0028, 0.0139], ["C", 0.1662, 0.1673, 0.0152], ["C", 0.3326, 0.5002, 0.0137], ["C", 0.5002, 0.8327, 0.0116], ["C", 0.5012, 0.3371, 0.0138], ["C", 0.6679, 0.6685, 0.0141], ["C", 0.8351, 0.0052, 0.0144], ["C", 0.6645, 0.1664, 0.0135], ["C", 0.8327, 0.5016, 0.0162], ["C", 0.0024, 0.8351, 0.0119], ["C", 0.0013, 0.3396, 0.0156], ["Si", 0.1679, 0.6682, 0.056], ["Si", 0.3336, 0.0, 0.0565], ["Si", 0.1663, 0.1665, 0.0573], ["Si", 0.3333, 0.5003, 0.0565], ["Si", 0.4997, 0.8328, 0.0556], ["Si", 0.5003, 0.3343, 0.0566], ["Si", 0.6667, 0.6665, 0.0565], ["Si", 0.8336, 0.0009, 0.0568], ["Si", 0.6657, 0.166, 0.0564], ["Si", 0.8329, 0.5001, 0.0576], ["Si", 0.0008, 0.8334, 0.056], ["Si", 0.0002, 0.3346, 0.0574], ["C", 0.1667, 0.5, 0.0708], ["C", 0.3333, 0.8333, 0.0708], ["C", 0.1667, 1.0, 0.0708], ["C", 0.3333, 0.3333, 0.0708], ["C", 0.5, 0.6667, 0.0708], ["C", 0.5, 0.1667, 0.0708], ["C", 0.6667, 0.5, 0.0708], ["C", 0.8333, 0.8333, 0.0708], ["C", 0.6667, 1.0, 0.0708], ["C", 0.8333, 0.3333, 0.0708], ["C", 0.0, 0.6667, 0.0708], ["C", 0.0, 0.1667, 0.0708], ["Si", 0.1667, 0.5, 0.1135], ["Si", 0.3333, 0.8333, 0.1135], ["Si", 0.1667, 1.0, 0.1135], ["Si", 0.3333, 0.3333, 0.1135], ["Si", 0.5, 0.6667, 0.1135], ["Si", 0.5, 0.1667, 0.1135], ["Si", 0.6667, 0.5, 0.1135], ["Si", 0.8333, 0.8333, 0.1135], ["Si", 0.6667, 1.0, 0.1135], ["Si", 0.8333, 0.3333, 0.1135], ["Si", 0.0, 0.6667, 0.1135], ["Si", 0.0, 0.1667, 0.1135], ["C", 0.1667, 0.6667, 0.1278], ["C", 0.3333, 0.0, 0.1278], ["C", 0.1667, 0.1667, 0.1278], ["C", 0.3333, 0.5, 0.1278], ["C", 0.5, 0.8333, 0.1278], ["C", 0.5, 0.3333, 0.1278], ["C", 0.6667, 0.6667, 0.1278], ["C", 0.8333, 0.0, 0.1278], ["C", 0.6667, 0.1667, 0.1278], ["C", 0.8333, 0.5, 0.1278], ["C", 0.0, 0.8333, 0.1278], ["C", 0.0, 0.3333, 0.1278], ["Si", 0.1667, 0.6667, 0.1703], ["Si", 0.3333, 0.0, 0.1703], ["Si", 0.1667, 0.1667, 0.1703], ["Si", 0.3333, 0.5, 0.1703], ["Si", 0.5, 0.8333, 0.1703], ["Si", 0.5, 0.3333, 0.1703], ["Si", 0.6667, 0.6667, 0.1703], ["Si", 0.8333, 0.0, 0.1703], ["Si", 0.6667, 0.1667, 0.1703], ["Si", 0.8333, 0.5, 0.1703], ["Si", 0.0, 0.8333, 0.1703], ["Si", 0.0, 0.3333, 0.1703], ["C", 1.0, 0.5, 0.1844], ["C", 0.1667, 0.8333, 0.1844], ["C", 0.0, 0.0, 0.1844], ["C", 0.1667, 0.3333, 0.1844], ["C", 0.3333, 0.6667, 0.1844], ["C", 0.3333, 0.1667, 0.1844], ["C", 0.5, 0.5, 0.1844], ["C", 0.6667, 0.8333, 0.1844], ["C", 0.5, 1.0, 0.1844], ["C", 0.6667, 0.3333, 0.1844], ["C", 0.8333, 0.6667, 0.1844], ["C", 0.8333, 0.1667, 0.1844], ["Si", 1.0, 0.5, 0.2271], ["Si", 0.1667, 0.8333, 0.2271], ["Si", 0.0, 0.0, 0.2271], ["Si", 0.1667, 0.3333, 0.2271], ["Si", 0.3333, 0.6667, 0.2271], ["Si", 0.3333, 0.1667, 0.2271], ["Si", 0.5, 0.5, 0.2271], ["Si", 0.6667, 0.8333, 0.2271], ["Si", 0.5, 1.0, 0.2271], ["Si", 0.6667, 0.3333, 0.2271], ["Si", 0.8333, 0.6667, 0.2271], ["Si", 0.8333, 0.1667, 0.2271], ["C", 0.1667, 0.6667, 0.2413], ["C", 0.3333, 0.0, 0.2413], ["C", 0.1667, 0.1667, 0.2413], ["C", 0.3333, 0.5, 0.2413], ["C", 0.5, 0.8333, 0.2413], ["C", 0.5, 0.3333, 0.2413], ["C", 0.6667, 0.6667, 0.2413], ["C", 0.8333, 0.0, 0.2413], ["C", 0.6667, 0.1667, 0.2413], ["C", 0.8333, 0.5, 0.2413], ["C", 0.0, 0.8333, 0.2413], ["C", 0.0, 0.3333, 0.2413], ["H", 0.1667, 0.6667, 0.2654], ["H", 0.3333, 0.0, 0.2654], ["H", 0.1667, 0.1667, 0.2654], ["H", 0.3333, 0.5, 0.2654], ["H", 0.5, 0.8333, 0.2654], ["H", 0.5, 0.3333, 0.2654], ["H", 0.6667, 0.6667, 0.2654], ["H", 0.8333, 0.0, 0.2654], ["H", 0.6667, 0.1667, 0.2654], ["H", 0.8333, 0.5, 0.2654], ["H", 0.0, 0.8333, 0.2654], ["H", 0.0, 0.3333, 0.2654], ["O", 0.6183, 0.9176, 0.8097], ["Si", 0.8179, 0.812, 0.7768], ["O", 0.2418, 0.978, 0.7087], ["O", 0.0929, 0.6032, 0.8845], ["O", 0.5777, 0.2537, 0.8675], ["Al", 0.1998, 0.5908, 0.9162], ["O", 0.889, 0.8439, 0.9106], ["Al", 0.9253, 0.9116, 0.8753], ["O", 0.6919, 0.6391, 0.7769], ["O", 0.3091, 0.0686, 0.8563], ["Al", 0.3325, 0.6246, 0.6907], ["O", 0.1396, 0.2217, 0.9148], ["O", 0.9811, 0.5141, 0.965], ["O", 0.7276, 0.2398, 0.7066], ["Al", 0.7569, 0.4447, 0.7831], ["Al", 0.0564, 0.7583, 0.7848], ["Al", 0.6482, 0.8172, 0.7255], ["O", 0.1431, 0.3077, 0.965], ["O", 0.1871, 0.564, 0.7588], ["Al", 0.4757, 0.7493, 0.8273], ["O", 0.5836, 0.008, 0.8933], ["O", 0.4796, 0.0356, 0.7859], ["Si", 0.66, 0.3551, 0.7182], ["Si", 0.575, 0.5437, 0.8041], ["O", 0.0806, 0.3846, 0.807], ["O", 0.1724, 0.3348, 0.6535], ["Al", 0.8208, 0.1591, 0.7264], ["Si", 0.127, 0.4083, 0.7423], ["Al", 0.7674, 0.0886, 0.8871], ["O", 0.6961, 0.8252, 0.6564], ["Si", 0.197, 0.8274, 0.6925], ["O", 0.3224, 0.1694, 0.9646], ["Si", 0.8299, 0.4978, 0.9507], ["O", 0.5055, 0.6688, 0.704], ["Al", 0.3076, 0.9981, 0.7792], ["O", 0.3288, 0.6523, 0.6537], ["O", 0.1625, 0.9309, 0.8039], ["O", 0.6448, 0.3113, 0.6544], ["O", 0.7547, 0.8935, 0.7582], ["O", 0.8067, 0.637, 0.6564], ["O", 0.0278, 0.7254, 0.702], ["O", 0.3132, 0.1429, 0.7565], ["O", 0.9653, 0.1621, 0.7029], ["O", 0.8033, 0.1421, 0.6539], ["O", 0.3308, 0.8033, 0.9153], ["O", 0.8666, 0.5028, 0.8601], ["Si", 0.3265, 0.1426, 0.7192], ["Si", 0.4828, 0.8368, 0.8941], ["Al", 0.9854, 0.251, 0.9374], ["O", 0.6429, 0.3502, 0.754], ["O", 0.7901, 0.3308, 0.8074], ["O", 0.96, 0.8265, 0.7594], ["Si", 0.3483, 0.9449, 0.9374], ["O", 0.5898, 0.451, 0.7004], ["Al", 0.8384, 0.0104, 0.6751], ["O", 0.3142, 0.5065, 0.9109], ["O", 0.0056, 0.0177, 0.9625], ["O", 0.3853, 0.3077, 0.8901], ["O", 0.0191, 0.8306, 0.8565], ["O", 0.7128, 0.9834, 0.7056], ["O", 0.0771, 0.6554, 0.8163], ["O", 0.6875, 0.357, 0.9644], ["Al", 0.6431, 0.6331, 0.6817], ["Al", 0.4573, 0.617, 0.9387], ["O", 0.1809, 0.3036, 0.7536], ["O", 0.7395, 0.1179, 0.7651], ["Al", 0.0271, 0.6725, 0.8542], ["O", 0.0438, 0.0769, 0.8567], ["O", 0.347, 0.7028, 0.7995], ["O", 0.202, 0.8624, 0.9594], ["O", 0.8518, 0.2006, 0.9651], ["Al", 0.1771, 0.1692, 0.9492], ["O", 0.4828, 0.9965, 0.9611], ["Si", 0.2585, 0.349, 0.8921], ["O", 0.9876, 0.5041, 0.6551], ["Si", 0.5897, 0.9804, 0.7774], ["O", 0.6973, 0.8399, 0.9635], ["O", 0.9157, 0.5895, 0.7674], ["O", 0.2851, 0.2505, 0.7023], ["Si", 0.9262, 0.4404, 0.8908], ["O", 0.8479, 0.2736, 0.8765], ["O", 0.6617, 0.4612, 0.8163], ["Al", 0.8868, 0.6776, 0.7313], ["O", 0.9875, 0.016, 0.6559], ["O", 0.509, 0.8529, 0.7508], ["O", 0.7723, 0.9462, 0.8646], ["O", 0.3719, 0.0691, 0.9131], ["O", 0.9024, 0.1434, 0.8163], ["O", 0.829, 0.6421, 0.9633], ["Al", 0.1516, 0.0186, 0.8367], ["O", 0.1875, 0.4518, 0.7072], ["Al", 0.895, 0.2632, 0.7903], ["Al", 0.2812, 0.2723, 0.7792], ["O", 0.5054, 0.4947, 0.6538], ["O", 0.5512, 0.7572, 0.9132], ["O", 0.7656, 0.7344, 0.7128], ["O", 0.8328, 0.4779, 0.9153], ["O", 0.2174, 0.8263, 0.7612], ["O", 0.4995, 0.5158, 0.9624], ["O", 0.0337, 0.4127, 0.9174], ["O", 0.8603, 0.864, 0.8108], ["Al", 0.9089, 0.5758, 0.6773], ["O", 0.3458, 0.1782, 0.6524], ["O", 0.1901, 0.3663, 0.8616], ["O", 0.4164, 0.7657, 0.8621], ["O", 0.8258, 0.5012, 0.712], ["O", 0.431, 0.4324, 0.7875], ["O", 0.8627, 0.0832, 0.9185], ["Al", 0.8381, 0.9229, 0.9373], ["O", 0.5083, 0.0083, 0.6554], ["O", 0.5583, 0.6447, 0.8281], ["O", 0.4906, 0.2027, 0.7068], ["O", 0.1886, 0.83, 0.6564], ["O", 0.9531, 0.3225, 0.7494], ["O", 0.2871, 0.7518, 0.7083], ["Al", 0.6554, 0.1584, 0.6709], ["Al", 0.3186, 0.7476, 0.7516], ["Al", 0.7141, 0.3589, 0.8426], ["O", 0.3223, 0.6419, 0.9599], ["Al", 0.1688, 0.5678, 0.8015], ["O", 0.1937, 0.185, 0.8118], ["Al", 0.7916, 0.9664, 0.8258], ["Al", 0.4709, 0.3241, 0.6732], ["Si", 0.416, 0.1729, 0.8815], ["Al", 0.0863, 0.2411, 0.8331], ["Al", 0.14, 0.2725, 0.6892]]}, "definitions": "The barrier for holes is the channel's valence edge less the insulator's, and that for electrons is the insulator's conduction edge less the channel's. By our own rule, the glass's valence edge passes over one filled level for every 20 anions, which in oxides usually puts it 0.2 to 0.7 eV under the highest, and with nitrogen can put it further. Its conduction edge passes over up to as many empty levels that are spread over fewer than ten atoms.", "notes_on_the_results": {"known_limit": "Against 12 measured cases on GaN and SiC, ten of this method's conduction edges were within about 0.8 eV, as often high as low. MgO's was about 3 eV too low, and that of an oxide of Al and Ti 1.5 eV too high. So a change in the barrier for electrons between insulators was no better than predicting none. "}, "run_times": ["r²SCAN and HSE06 on the channel's crystal (8 atoms): 8 s on 16 vCPUs (Intel Xeon).", "melt, quench and vibrations of the glass with PET-MAD, 6 runs (122 atoms): 1,939 to 2,261 s each on 4 vCPUs (AMD EPYC, Intel Xeon).", "r²SCAN relaxation of the glass in the DFT code, 6 runs (122 atoms): 97 to 336 s each on 16 vCPUs (AMD EPYC, Intel Xeon).", "levels of the glass in the DFT code, once with HSE06 and twice with dielectric-dependent PBE0, 6 runs (122 atoms): 254 to 381 s each on 16 vCPUs (Intel Xeon).", "melt and quench of the insulator on the channel with PET-MAD, 10 runs (294 atoms): 681 to 2,397 s each on 16 vCPUs (AMD EPYC, Intel Xeon).", "r²SCAN relaxation of the stack in the DFT code, 10 runs (390 atoms): 151 to 297 s each on 16 vCPUs (AMD EPYC, Intel Xeon)."]}